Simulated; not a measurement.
{"fragment": "cyclo[CH2CH2CH2CH2CH2CH]", "formula": "C6H11", "face": "W(110)", "about": "Part of a network of reactions for the thermal atomic layer deposition of W on itself. The slab was cut from the crystal at rev-vdW-DF2's lattice (a = 3.172 Å), and is 6.7 Å thick, with its lowest 50% of atoms held. In rev-vdW-DF2's tests of this slab with Cl, CO and an adatom, a finer k-mesh than the energies' moved an energy of adsorption by up to 0.04 eV (2.1%), a wider cell (where the site was the same) by 0.010 eV (0.5%), and more held layers by 0.02 eV (0.8%), where the percentages are of those energies' mean size.", "method": "Plane-wave PAW DFT. rev-vdW-DF2 made the structures and vibrations, from starts that learned potentials proposed, and r²SCAN+rVV10, optB88-vdW and RPBE are single points on those structures. optB88-vdW is close kin to rev-vdW-DF2, so their agreement shows little, and RPBE has no dispersion, so it binds large fragments too weakly. A star marks what is adsorbed. Each fragment is alone in its cell on a clean face, where a film that grows is crowded and rough. Energies are electronic, with no zero-point energy unless they say so. The slab is W64, with its lowest 32 atoms held, in a cell of 1.14 nm² by 25 Å, with a dipole correction. Its k-mesh is 3×3 for structures and 3×3 for energies, which are extrapolated from a Gaussian smearing of 0.2 eV. Each energy had a search for lower electronic states. rev-vdW-DF2's also tested for a magnet, and the other methods have spin only where it found one. Free molecules and solids were relaxed in rev-vdW-DF2 too, in cells and meshes of their own, and each method has one cutoff for them and the slab. Atoms count as bonded within 1.22 times the sum of their covalent radii plus 0.1 Å, and hollows of different stacking aren't told apart. Wavenumbers are with the slab held still, so by the reduced mass the stretch of a bond to one of its atoms is too low, by up to about half where that atom is much the lighter.", "search": "The learned potential PET-MAD relaxed 112 starts, which were made by docking it at random sites. It then tried 96 changes to the lowest. Another learned potential relaxed 144 more starts. DFT relaxed 5 of the proposed structures.", "known_errors": ["Against 9 binding energies of H, O and small molecules on Ru, Rh and Ir, derived from measurements, the mean absolute error was 0.33 eV (29% of the mean size) in rev-vdW-DF2, 0.49 (43%) in r²SCAN+rVV10, 0.33 (29%) in optB88-vdW and 0.29 (25%) in RPBE. In rev-vdW-DF2, all of them were too strong. RPBE's error is mostly that of NH₃ and two alkanes, which it binds too weakly or not at all. In rev-vdW-DF2, 7 differences between them of over 0.2 eV (0.61 on average) were 25% off, and 100% had the right sign. So rev-vdW-DF2 missed our pass mark (0.2 eV and 25%, with differences under 50% off and 85% right in sign). Trends between faces are barely tested. No measured case had a halogen, a precursor or a large ligand, or was on Mo or a compound.", "A random 75 early fragments were searched again, about three times as hard and from another seed. In rev-vdW-DF2 that found a state over 0.1 eV lower (3% of a mean formation energy) in 6 of them, by at most 0.8 eV. The larger ones among them had had about 50 to 65 starts on PET-MAD, where later ones have 112."], "formation_energy_eV": {"reaction": "6 CH4(g) → cyclo[CH2CH2CH2CH2CH2CH]* + 6.5 H2(g)", "rev-vdW-DF2": 3.5, "r²SCAN+rVV10": 3.89, "optB88-vdW": 3.53, "RPBE": 5.49, "range": "1.99 eV, 49% of their mean size (0.39 eV without RPBE)", "signs": "agree"}, "in_rev-vdW-DF2": {"bonded": "C to 2 W; H to 1 W (×2)", "bonds_to_the_slab_Å": {"C1–W(s)": [2.3, 2.48], "H2–W(s)": [2.0], "H5–W(s)": [2.14]}, "own_bonds_Å": {"C1–H2": 1.17, "C1–C3": 1.54, "C3–C6": 1.53, "C6–C9": 1.53, "C9–C12": 1.53, "C1–C15": 1.55, "C12–C15": 1.54}, "bader_charge_e": -0.45, "bader_charges_e": {"C1": -0.36, "C3": 0.03, "C6": 0.04, "C9": 0.05, "C12": 0.04, "C15": 0.03}, "work_function_eV": {"clean": 5.02, "with_it": 4.27}, "d_band_centre_of_the_bonded_atoms_when_clean_eV": 0.0, "largest_move_of_a_slab_atom_Å": 0.09, "wavenumbers_cm-1": "47 57 87 143 174 180 265 297 401 428 465 595 735 784 821 850 859 886 971 981 1011 1024 1054 1065 1134 1148 1212 1226 1262 1280 1286 1311 1315 1330 1356 1393 1413 1430 1435 1445 2265 2548 2840 2906 2911 2920 2924 2952 2966 2967 2972", "poses_and_their_eV_above_it_on_the_structures_mesh": [["C to 2 W; H to 1 W (×2)", 0.0], ["C to 2 W; H to 1 W (×2)", 0.04], ["C to 3 W; H to 1 W (×3); C to 1 W (×2)", 0.08], ["C to 3 W; H to 1 W (×3); C to 1 W (×2)", 0.12]], "structure_Å": "C1 0.00 0.00 2.02; H2 1.17 -0.01 2.02; C3 -0.33 -1.32 2.73; H4 -1.41 -1.37 2.92; H5 -0.07 -2.24 2.12; C6 0.44 -1.50 4.05; H7 1.53 -1.54 3.83; H8 0.17 -2.46 4.52; C9 0.14 -0.33 4.99; H10 0.72 -0.44 5.92; H11 -0.92 -0.36 5.28; C12 0.45 1.01 4.32; H13 1.53 1.09 4.12; H14 0.18 1.85 4.99; C15 -0.30 1.17 2.99; H16 -1.39 1.22 3.16; H17 -0.03 2.13 2.52; W(s) 1.50 0.17 0.05; W(s) -1.20 0.22 0.08; W(s) -0.31 -2.42 0.00"}, "run_times": ["a search for a fragment's poses with the learned potential PET-MAD (81 atoms): 470 s on 16 vCPUs (AMD EPYC).", "relaxations with a learned potential, and not DFT (81 atoms): 31 s on one shared H100.", "rev-vdW-DF2 relaxation of a slab, 6 runs (64 to 81 atoms): 78 to 2,725 s each on 16 vCPUs (AMD EPYC, Intel Xeon).", "rev-vdW-DF2 single point on a slab, with a search for lower electronic states, 3 runs (64 to 81 atoms): 122 to 338 s each on 16 vCPUs (AMD EPYC, Intel Xeon).", "r²SCAN+rVV10 single point on a slab, with a search for lower electronic states, 2 runs (64 to 81 atoms): 138 to 151 s each on 16 vCPUs (AMD EPYC).", "optB88-vdW single point on a slab, with a search for lower electronic states, 2 runs (64 to 81 atoms): 45 to 118 s each on 16 vCPUs (AMD EPYC, Intel Xeon).", "RPBE single point on a slab, with a search for lower electronic states, 2 runs (64 to 81 atoms): 29 to 148 s each on 16 vCPUs (AMD EPYC, Intel Xeon).", "rev-vdW-DF2 force constants of an adsorbate by finite differences in the DFT code, 3 runs (81 atoms): 927 to 2,403 s each on 16 vCPUs (AMD EPYC, Intel Xeon)."]}